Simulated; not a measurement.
{"formula": "GdHoH2I4", "space_group": "P-6m2", "property": "relaxed structure and formation energy", "method": {"name": "r²SCAN+rVV10", "program": "our DFT code", "known_error": "On layered crystals in our tests, it missed measured formation enthalpies by 0.08 eV per atom and volumes by 1.9% on average. Its competing phases and elements may have used any of our builds. Put on one zero, their energies agreed within 0.13 meV per atom in nine of ten, but about one magnetic run in fifty ended in another state."}, "notes": ["A learned potential took the relaxation's first steps, and DFT finished it. No distortion of lower symmetry was looked for, except any that an order of spins or orbitals brings, so the crystal may be unstable against one.", "The hull is built from a list of measured and predicted phases of these elements, in the same method. Most of those were relaxed by a learned potential and then loosely by DFT, which in a few left the potential's cell as it was.", "The formation energy leaves out zero-point energy, which matters with so much hydrogen.", "A label such as H1 counts that element's sites, in the structure's order.", "Our list of phases has no other structure of this formula, so none was compared.", "Ho is calculated as trivalent, with its 4f electrons held in the core, so their moment and levels are left out. Its PAW file is pslibrary's, regenerated with an added f projector that was set by agreement with VASP.", "Holding 4f in the core leaves false steps in formation energy from one lanthanide to the next. The energy above the hull mostly cancels these steps. A frozen 4f shell overstates the lanthanides' contraction. In our r²SCAN tests against measured cells, insulators' volumes were typically 2% too large with Pr or Nd and 1 to 2% too small with Dy to Tm, against 0.5% too large with Y, La or Lu.", "The gap in r²SCAN+rVV10 is usually too narrow, but the 4f levels that are left out, above all Pr's and Tb's, can really lie inside a wide gap, and make the real one narrower still.", "r²SCAN+rVV10 can choose the wrong magnetic order, or give one to a crystal that really has none."], "structure": {"cell": {"a": 3.986, "c": 15.428}, "sites": [["Gd", "1a", 0, 0, 0], ["Ho", "1b", 0, 0, 0.5], ["H", "1c", "1/3", "2/3", 0], ["H", "1f", "2/3", "1/3", 0.5], ["I", "2h", "1/3", "2/3", 0.3648], ["I", "2i", "2/3", "1/3", 0.1383]], "relaxed_in": "r²SCAN+rVV10", "before_relaxation": {"source": "a calculated one from the Open Quantum Materials Database", "space_group": "P-6m2", "cell": {"a": 4.003, "c": 16.419}, "sites": [["Gd", "1a", 0, 0, 0], ["Ho", "1b", 0, 0, 0.5], ["H", "1c", "1/3", "2/3", 0], ["H", "1f", "2/3", "1/3", 0.5], ["I", "2h", "1/3", "2/3", 0.3724], ["I", "2i", "2/3", "1/3", 0.13]]}}, "values": {"formation_energy_eV_per_atom": -1.387, "energy_above_hull_meV_per_atom": 1, "band_gap_eV": 2.68, "gap_is_direct": false, "least_direct_gap_eV": 2.69, "density_g_per_cm3": 6.51, "volume_Å3_per_atom": 26.54, "magnetic_order_without_the_4f_moments_of_Ho": "antiferromagnetic", "kind_of_order_is_decided_in_this_method": true, "net_moment_without_the_4f_moments_of_Ho_μB_per_formula_unit": 0.0, "dimensions_of_bonding": 2, "is_polar": false, "nearest_neighbours_Å": {"Gd–H": 2.3, "Ho–H": 2.3, "Ho–I": 3.11, "Gd–I": 3.14}, "neighbours": {"Gd": "3 H at 2.30 Å and 6 I at 3.14 Å [GdH₃I₆ tricapped trigonal prism]", "Ho": "3 H at 2.30 Å and 6 I at 3.11 Å", "H1": "3 Gd at 2.30 Å", "H2": "3 Ho at 2.30 Å", "I1": "3 Ho at 3.11 Å", "I2": "3 Gd at 3.14 Å"}, "shortest_distances_of_other_pairs_Å": {"Gd–Gd": 3.99, "Ho–Ho": 3.99}, "lowest_mixture_of_other_formulas": [{"formula": "GdHI2", "space_group": "P6_3/mmc", "share_of_atoms": 0.5, "formation_energy_eV_per_atom": -1.388, "structure_is_from": "OQMD"}, {"formula": "HoHI2", "space_group": "P6_3/mmc", "share_of_atoms": 0.5, "formation_energy_eV_per_atom": -1.388, "structure_is_from": "OQMD"}], "energy_above_that_mixture_meV_per_atom": 1}, "notes_on_the_results": {"notes": ["Through its 3 H and 6 I, Gd shares faces with 6 Gd. Through its 3 H and 6 I, Ho shares faces with 6 Ho.", "The strongest bonds, judged by their lengths, form layers, and the shortest contact between those is I–I at 4.18 Å.", "The formation energy is relative to ferromagnetic hcp Gd, hcp Ho (taken without spin, though weak 5d moments would lower that metal by about 20 meV per atom in r²SCAN with 4f frozen), H₂ molecules and solid I₂.", "Its gap is called direct or indirect in the zone of the magnetic cell, which is 4 times as large as the crystal's primitive cell and folds its bands. The calculation leaves out spin–orbit coupling, which may narrow its gap. In our tests on 207 iodides, it took 0.2 eV off the gap in the median, and up to 0.5.", "A further run with spin–orbit coupling gave no result, since in it the electrons did not reach self-consistency."]}, "run_times": {"relaxation_and_ground_state": ["The learned potential PET-OMat, first guess at the structure, which DFT may not use (8 atoms): 14 s on 4 vCPUs (AMD EPYC).", "Our DFT code, r²SCAN+rVV10 single point, 7 runs (spin-polarised): from 13 s (8 atoms, 50 k-points, light settings) to 37 s (16 atoms, 36 k-points, light settings) on 4 vCPUs (Intel Xeon), summing to 2.8 min.", "Our DFT code, r²SCAN+rVV10 single point (32 atoms, 24 k-points, spin-polarised, light settings): 33 s on 16 vCPUs (Intel Xeon).", "Our DFT code, r²SCAN+rVV10 relaxation (8 atoms, 72 k-points, spin-polarised, 6 steps): 34 s on 4 vCPUs (Intel Xeon).", "Our DFT code, r²SCAN+rVV10 relaxation, 4 runs (spin-polarised): from 26 s (8 atoms, 300 k-points, 4 steps) to 2.4 min (32 atoms, 144 k-points, 2 steps) on 16 vCPUs (Intel Xeon), summing to 5.2 min.", "Our DFT code, r²SCAN+rVV10 single point with band energies, 3 runs (32 atoms, 144 k-points, spin-polarised): from 3.4 min (bands at 28 k-points) to 4.5 min (bands at 10 k-points) on 16 vCPUs (Intel Xeon), summing to 12 min."]}}